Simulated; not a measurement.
{"step": "N(CH3)2* + HCOOH* → HN(CH3)2* + HCOO*", "face": "W(110)", "about": "Part of a network of reactions for the thermal atomic layer deposition of W on itself. The slab was cut from the crystal at rev-vdW-DF2's lattice (a = 3.172 Å), and is 6.7 Å thick, with its lowest 50% of atoms held. In rev-vdW-DF2's tests of this slab with Cl, CO and an adatom, a finer k-mesh than the energies' moved an energy of adsorption by up to 0.04 eV (2.1%), a wider cell (where the site was the same) by 0.010 eV (0.5%), and more held layers by 0.02 eV (0.8%), where the percentages are of those energies' mean size.", "method": "Plane-wave PAW DFT in our DFT code. rev-vdW-DF2 made the structures and vibrations, from starts that learned potentials proposed, and r²SCAN+rVV10, optB88-vdW and RPBE are single points on those structures. optB88-vdW is close kin to rev-vdW-DF2, so their agreement shows little, and RPBE has no dispersion, so it binds large fragments too weakly. A star marks what is adsorbed. Each fragment is alone in its cell on a clean face, where a film that grows is crowded and rough. Energies are electronic, with no zero-point energy unless they say so. The slab is W64, with its lowest 32 atoms held, in a cell of 1.14 nm² by 25 Å, with a dipole correction. Its k-mesh is 3×3 for structures and 3×3 for energies, which are extrapolated from a Gaussian smearing of 0.2 eV. Each energy had a search for lower electronic states. rev-vdW-DF2's also tested for a magnet, and the other methods have spin only where it found one. Wavenumbers are with the slab held still, so by the reduced mass the stretch of a bond to one of its atoms is too low, by up to about half where that atom is much the lighter. Reactants and products are each at their lowest found, and apart, from runs that aren't among those timed here. Atoms count as bonded within 1.22 times the sum of their covalent radii plus 0.1 Å, and hollows of different stacking aren't told apart.", "search": "The learned potential PET-MAD began 18 scans and 40 guesses with the bonds half made, and refined the lowest, which it also tried at 24 other places. Another learned potential climbed from 32 copies of the lowest tops. DFT tried 4 of the lowest paths, and a lower one may exist. Moves between sites and conformers are taken to be faster than the step. One calculator jumped between all these structures, which is the likely cause of any warning on its trajectory's energy.", "known_errors": ["Against 15 barriers of small molecules on Ru, Rh, Ir and NiAl, derived from measurements (three are those of functionals that match molecular beams, one of them RPBE), the mean absolute error was 0.41 eV (46% of the mean size) in rev-vdW-DF2, 0.50 (55%) in r²SCAN+rVV10, 0.35 (39%) in optB88-vdW and 0.16 (18%) in RPBE. On average rev-vdW-DF2 put the 7 from the gas 0.56 eV (77%) too low, the 5 splittings on the surface 0.29 eV (31%) too low and the 3 recombinations 0.28 eV (22%) too high. In rev-vdW-DF2, 29 differences between them of over 0.2 eV (0.87 on average) were 58% off, and 86% had the right sign. So rev-vdW-DF2 missed our pass mark (0.2 eV and 25%, with differences under 50% off and 85% right in sign). RPBE met it. Trends between faces are barely tested. No measured case had a halogen, a precursor or a large ligand, or was on Mo or a silicide.", "A random 162 steps were searched again on PET-MAD alone, about three times as hard and from another seed. In rev-vdW-DF2 its top was over 0.1 eV lower (about 14% of a typical barrier) in 24, and that much higher in 11. Only 10 of the lower ones were converged saddles that lead to the products, and those were at most 0.5 eV lower.", "As a test of the program alone, VASP made r²SCAN+rVV10 single points on the same structures for 1099 steps of smaller fragments without spin. Its barriers differed from our DFT code's by a mean 0.004 eV (0.6% of their mean size), and by at most 0.03."], "outcome": "The top is a saddle that was converged on DFT's forces, with a negative curvature along its mode. DFT relaxations from its two sides gave the structures before and after it. Those could stop at 0.05 eV/Å, so either may be a shelf and no true minimum.", "top_above_the_reactants_eV": {"rev-vdW-DF2": 0.55, "r²SCAN+rVV10": 0.65, "optB88-vdW": 0.51, "RPBE": 0.51, "range": "0.14 eV, 25% of their mean size (0.14 eV without RPBE)"}, "reaction_energy_eV": {"rev-vdW-DF2": -0.36, "r²SCAN+rVV10": -0.37, "optB88-vdW": -0.39, "RPBE": -0.51, "range": "0.15 eV, 37% of their mean size (0.03 eV without RPBE)", "signs": "agree"}, "rates": {"about": "By transition-state theory, at kT/h over the highest in free energy of the top and the two sides, with no tunnelling, diffusion or count of equivalent paths. Where two fragments meet, a constant is per site, and is to be multiplied by both coverages. The adsorbate's atoms vibrate harmonically on a rigid slab, with imaginary modes and those under 50 cm⁻¹ raised to that, which understates the entropy of what is loosely bound.", "°C": [200, 300, 400], "forward": {"rev-vdW-DF2_zero_point_change_to_the_top_eV": -0.07, "rev-vdW-DF2_prefactor_over_the_top_at_300_°C_per_s": "5.9e+12", "log10_rate_constant_per_s": {"rev-vdW-DF2": [7.6, 8.5, 9.2], "r²SCAN+rVV10": [6.5, 7.6, 8.4], "optB88-vdW": [8.0, 8.8, 9.4], "RPBE": [8.0, 8.9, 9.5], "range": [1.5, 1.3, 1.1], "range_without_RPBE": [1.5, 1.2, 1.0]}}, "backward": {"rev-vdW-DF2_zero_point_change_to_the_top_eV": -0.14, "rev-vdW-DF2_prefactor_over_the_top_at_300_°C_per_s": "2.6e+12", "log10_rate_constant_per_s": {"rev-vdW-DF2": [4.2, 5.7, 6.7], "r²SCAN+rVV10": [2.9, 4.6, 5.8], "optB88-vdW": [4.3, 5.7, 6.7], "RPBE": [3.0, 4.7, 5.9], "range": [1.4, 1.1, 0.9], "range_without_RPBE": [1.4, 1.1, 0.9]}}}, "in_rev-vdW-DF2": {"apart": {"N(CH3)2*": "N to 2 W", "HCOOH*": "O to 2 W; C to 1 W; O to 1 W", "HN(CH3)2*": "N to 1 W", "HCOO*": "O to 2 W (×2); C to 2 W"}, "along_the_path": {"before": {"eV_against_the_top_on_the_structures_mesh": -0.1, "parting_O13–H14_Å": 0.98, "forming_N5–H14_Å": 2.68, "bonded": "N to 1 W; O to 2 W; C to 1 W; O to 1 W"}, "top": {"eV_against_the_top_on_the_structures_mesh": 0.0, "parting_O13–H14_Å": 1.08, "forming_N5–H14_Å": 1.63, "bonded": "N to 1 W; O to 2 W; C to 1 W; O to 1 W"}, "after": {"eV_against_the_top_on_the_structures_mesh": -1.04, "parting_O13–H14_Å": 1.92, "forming_N5–H14_Å": 1.03, "bonded": "N to 1 W; O to 2 W (×2); C to 2 W"}}, "at_the_top": {"bonds_to_the_slab_Å": {"N5–W(s)": [2.12], "O10–W(s)": [2.12, 2.19], "C11–W(s)": [2.23], "O13–W(s)": [2.15]}, "own_bonds_Å": {"C1–N5": 1.47, "N5–C6": 1.47, "O10–C11": 1.44, "C11–O13": 1.46}, "bader_charge_e": -1.53, "bader_charges_e": {"C1": 0.31, "N5": -1.11, "C6": 0.3, "O10": -1.08, "C11": 0.54, "O13": -1.1}, "work_function_eV": {"clean": 5.02, "with_it": 4.34}, "d_band_centre_of_the_bonded_atoms_when_clean_eV": 0.0, "largest_move_of_a_slab_atom_Å": 0.2, "wavenumbers_cm-1": "319i 60 111 127 161 206 234 247 258 287 294 381 396 453 486 571 805 846 885 999 1009 1061 1086 1099 1109 1178 1231 1291 1371 1390 1400 1420 1423 1436 1885 2837 2863 2906 2926 2932 2935 2938", "structure_Å": "C1 0.00 0.00 3.08; H2 0.12 0.50 4.07; H3 -0.87 0.45 2.58; H4 -0.21 -1.07 3.26; N5 1.21 0.18 2.27; C6 2.38 -0.28 3.05; H7 3.32 0.00 2.54; H8 2.38 -1.38 3.18; H9 2.38 0.20 4.05; O10 0.21 3.63 1.61; C11 1.59 3.90 1.91; H12 1.65 4.43 2.88; O13 2.27 2.61 2.07; H14 1.66 1.74 2.27; W(s) 1.16 -0.24 0.20; W(s) -0.68 4.92 0.08; W(s) 0.18 2.30 -0.04; W(s) 2.15 4.98 0.05; W(s) 3.04 2.33 0.08"}}, "run_times": ["a search for a fragment's poses with the learned potential PET-MAD (73 atoms): 294 s on 16 vCPUs (AMD EPYC).", "a search for a step's saddles with the learned potential PET-MAD (78 atoms): 1,296 s on 16 vCPUs (AMD EPYC).", "rev-vdW-DF2 search for a saddle and its ends in our DFT code, with the learned potential PET-MAD choosing the steps, 2 runs (78 atoms): 2,147 to 3,554 s each on 16 vCPUs (Intel Xeon).", "rev-vdW-DF2 relaxation of a slab in our DFT code (64 atoms): 78 s on 16 vCPUs (Intel Xeon).", "rev-vdW-DF2 single point on a slab in our DFT code, with a search for lower electronic states, 3 runs (64 to 78 atoms): 122 to 407 s each on 16 vCPUs (AMD EPYC, Intel Xeon).", "r²SCAN+rVV10 single point on a slab in our DFT code, with a search for lower electronic states, 2 runs (64 to 78 atoms): 151 to 154 s each on 16 vCPUs (AMD EPYC).", "optB88-vdW single point on a slab in our DFT code, with a search for lower electronic states, 2 runs (64 to 78 atoms): 45 to 131 s each on 16 vCPUs (AMD EPYC, Intel Xeon).", "RPBE single point on a slab in our DFT code, with a search for lower electronic states, 2 runs (64 to 78 atoms): 29 to 124 s each on 16 vCPUs (AMD EPYC, Intel Xeon).", "searches for saddles and their ends with a learned potential, and not DFT (78 atoms): 16 s on one shared H100.", "rev-vdW-DF2 force constants of an adsorbate by finite differences in our DFT code, 3 runs (78 atoms): 852 to 1,639 s each on 16 vCPUs (AMD EPYC, Intel Xeon)."]}